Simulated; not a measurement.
{"formula": "Ag2MgSnS4", "space_group": "I-4", "property": "point defect", "of": {"defect": "Sb on Sn's site"}, "method": {"name": "HSE06 supercell at one k-point, with the atoms held where r²SCAN left them after a search in PBEsol, and corrected for its size", "program": "VASP 6.6.1, with our DFT code for the band gap and the permittivities, and pydefect 0.10.1 for the correction", "known_error": "Twenty donors' levels were 0.13 eV from measured ones on average, but the eight deeper than 0.1 eV were 0.3 off and the worst 1.2."}, "notes": ["Charges from +1 to −1 were calculated, in a supercell of 48 atoms whose images lie 10.8 Å apart. There, at one mean-value k-point, away from Γ, VASP relaxed ten defect structures with PBEsol, and then, with r²SCAN, the best at each charge that the defect held. A relaxation stops, often at its first step in the second functional, once it is predicted to gain under 4 meV more in the first or 8 meV in the second, and that gain is counted. One that runs out of steps may have up to 50 meV left. The size correction (after Kumagai and Oba) uses a static permittivity of 8.4.", "VASP then ran HSE06 on three of the defect's structures and on the perfect cell, with the atoms held. Those are the states that were stable in r²SCAN or might become so, and the hybrid hasn't tested any other charge. The valence-band top is the perfect cell's highest level, moved by r²SCAN's step from its k-point to the true top, and the gap of 1.9 eV is HSE06's by our DFT code. These values leave out spin–orbit coupling, which hardly changes the ground state's gap.", "Only the nearest neighbours are listed, so longer bonds may be left out.", "The remaining notes are on the crystal's structure and ground state.", "r²SCAN puts Cu's and Ag's filled d levels too high, so such a compound's gap is typically 0.6 to 1.1 eV too narrow, and can close."], "structure": {"cell": {"a": 5.84, "c": 11.214}, "sites": [["Ag", "2a", 0, 0, 0], ["Ag", "2c", 0, 0.5, 0.25], ["Mg", "2b", 0, 0, 0.5], ["Sn", "2d", 0, 0.5, 0.75], ["S", "8g", 0.2306, 0.254, 0.6254]], "relaxed_in": "r²SCAN", "starting_structure": "a calculated one from the Alexandria database"}, "values": {"host_band_gap_eV": 1.93, "stable_charges": [1, 0, -1], "transition_levels": [{"charges": "+1/0", "above_valence_band_eV": 1.3, "below_conduction_band_eV": 0.62}, {"charges": "0/-1", "above_valence_band_eV": 1.77, "below_conduction_band_eV": 0.15}]}, "ground_state": {"method": "r²SCAN", "program": "our DFT code", "energy_above_hull_meV_per_atom": 5, "magnetic_order": "none"}, "notes_on_the_results": {"notes": ["As the Fermi level rises through the gap, the defect's charge goes from +1 to 0, then −1. (+1/0) lies 1.30 eV above the valence-band top and 0.62 eV below the conduction-band bottom. (0/−1) lies 1.77 eV above the valence-band top and 0.15 eV below the conduction-band bottom.", "Counting from the valence-band top, the study from r²SCAN's energies, in the same gap, has (+1/0) at 1.16 eV; (0/−1) at 1.68 eV.", "At a charge of +1, it has 4 S at 2.39 Å, where Sn had 4 S at 2.41 Å. At a charge of 0, with one unpaired electron and 87% of the atoms' spin on four S and one Sb, it has 4 S at 2.50 Å, where Sn had 4 S at 2.41 Å. At a charge of −1, it has 4 S at 2.63 Å, where Sn had 4 S at 2.41 Å."]}, "run_times": {"this_property": ["Our DFT code, r²SCAN single point (8 atoms, 4×4×4 k-mesh): 9 s on 4 vCPUs (Intel Xeon).", "Our DFT code, HSE06 single point (8 atoms, 75 k-points): 37 s on 16 vCPUs (AMD EPYC).", "Our DFT code, r²SCAN single point with band energies (8 atoms, 5×5×5 k-mesh, bands at 4 k-points): 8 s on 4 vCPUs (AMD EPYC).", "Our DFT code, r²SCAN DFPT Γ-point phonons, permittivity and Born charges with their ground state (8 atoms, 128 k-points, further k-points of its own for the field's response): 54 s on 16 vCPUs (AMD EPYC).", "pydefect, finite-size charge corrections, 16 runs: 2 to 4 s each on 4 vCPUs (AMD EPYC), summing to 48 s.", "Its runs, timed or not, include those on the perfect crystal, and the semilocal search for the defect's structures."]}}